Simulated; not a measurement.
{"property": "capture of carriers at a defect's level", "host": "Hf₀.₅Zr₀.₅O₂ in hafnia's polar orthorhombic form, with Hf and Zr in alternate (001) planes", "formula": "HfZrO4", "space_group": "Pc", "defect": "a vacancy of Hf next to a vacancy of O", "symbol": "v_Hf–v_O", "level": "(+2/+1)", "lies_on": "site 4 of O's 4 kinds (2 Hf and 2 Zr at a mean 2.19 Å in the crystal)", "method": "Every value is calculated by DFT, and not measured, in our plane-wave PAW DFT code. Each is under its method's name: the screened hybrid HSE06; DD-r²SCAN, which is r²SCAN with a share of 1/ε∞ = 0.205 of unscreened exact exchange; the middle-range hybrid HISS; or plain r²SCAN, whose gap is too narrow. The cell has 144 sites, on r²SCAN's lattice, with one mean-value k-point and smooth cutoffs centred on 510 eV (HSE06 and HISS) and 540 eV (DD-r²SCAN and r²SCAN). Each charge's start came from a search of many sites, shapes and spins in r²SCAN and HSE06, on an earlier build. HSE06 relaxed those starts. To find two states that a downhill path joins, one charge's structure is then given the other charge and relaxed. Each method relaxed both states at those spins, and followed each along the line through the minima, with closed shells kept unpolarised. Lower electronic states were searched for at both minima's structures, and not at the other points. The points take a looser SCF tolerance than the default, which moved a test's energy by under 0.2 meV. Where the carrier leaves its orbital on the defect, the difference of the two curves is extended as a straight line. Levels have Kumagai and Oba's correction (Phys. Rev. B 89, 195205), and count from that method's own band edges. The ions beyond the cell are added, as a second vibration that a point charge displaces, to the relaxation energies, Huang–Rhys factors, light, barriers and cross-sections. Cross-sections follow Alkauskas, Yan and Van de Walle (Phys. Rev. B 90, 075202), on each method's anharmonic curves. All take HSE06's electron–phonon coupling with the bands within 26 meV of the edge, uncorrected for the cell's charge, and a point charge's Sommerfeld factor at HSE06's harmonic mean mass. That analysis is by our own code. There is no spin–orbit coupling, dispersion term, vibrational entropy or narrowing of the gap by vibrations.", "lab_check": {"result": "This kind missed most of the marks that were set before it was compared with measurements. Only its levels passed. The figures are HSE06's, mostly for Si, Ge and GaN, and no gate oxide or silicon nitride was checked.", "levels": "Passed in HSE06 and DD-r²SCAN, and missed in the other two. 55 of 57 were found, and missed by 0.13 eV on average (10% of the gap), and by up to 0.67. DD-r²SCAN's missed by 0.13, HISS's by 0.18 and r²SCAN's by 0.28. Differences within a host missed by 0.14 eV, which is 90% of their mean size, though those over 0.2 eV had the right sign in 93% of pairs. The only three in oxides (Ga₂O₃ and ZnO) were all about 0.4 eV too shallow (34 to 71% of their depth). HSE06's gaps of GaN and AlN are 8% too narrow, and the other hybrids' 5 to 16% too wide. Oxides' gaps may be further off.", "relaxation_energies": "Missed. 20 were too large by 0.17 eV on average (53% of the measured mean), as an offset and not a factor, and the other hybrids' were larger still. In GaN about 0.07 eV of that comes from how the measured ones are defined. Changes within a host were good to 28%, and those over 0.1 eV had the right sign in 96% of pairs. Ten phonon energies were 37% too low, largely as they leave out the ions beyond the cell.", "light": "Missed. All 16 energies were too low, by 0.45 eV on average (17%; DD-r²SCAN's missed by 12% and HISS's by 11%) and by up to 1.3 in ZnO, though changes over 0.2 eV within a host all had the right sign. Ten widths in GaN were within 11% on average, but their order was unreliable.", "cross_sections": "Missed badly. 30 of 44 got a value. The 16 that release under three times their relaxation energy were off by a median factor of 10, and by up to 10⁵. The other 14 were off by a median factor of about 6,000, and by up to 10¹⁰ or more, nearly all too low, as were all 7 at attractive centres.", "barriers": "Missed. The cross-sections' own had a value for only 11, which missed by 0.02 eV on average, or as much as their size. Of the 16 classical barriers on the curves, 8 were under 0.1 eV, and the rest were 0.12 to 2.3 eV. So a high barrier or a small cross-section here doesn't show that the real capture is slow."}, "known_error": "A random sample, of 69 levels of 25 defects, was repeated in HSE06 in a cell about twice as large, at one k-point. In gaps over 2 eV the levels moved by 0.3% of the gap on average, the relaxation energies by 1.5% of their mean and the barriers by 5% of theirs. In narrower gaps those were 1.3%, 7% and 27%, the last mostly in a few cases. Cross-sections typically moved under twofold, but at worst by over 10⁵ (in Ge). By the later, fuller set of those repeats, about one in nine distances between the minima, and one in seven Huang–Rhys factors, moved by 10% or more. Searching 26 crossings in all coordinates changed their barriers by about 20% of their mean, and lowered 5 by over 0.1 eV. In a small cell, VASP's HSE06 repeated 172 sums of the two relaxation energies to 0.3% of their mean in the wider gaps, and to 0.5% in the narrower. In one more it ended in another electronic state, and was 55% higher. A barrier that rests on an extended curve is rough. Searching 61 defects again, with three times the random moves, found a lower state at 7 of their 183 stable charges (4%).", "definitions": "Q is the mass-weighted distance along the straight line from the higher charge's minimum (x = 0) to the lower's (x = 1). A charge's relaxation energy is its energy at the other's structure above its own minimum. Its phonon energy is from the cell's curvature along Q about that minimum, and its Huang–Rhys factor counts the phonons in its relaxation. A barrier on the curves is the least classical energy at which the two states meet, with the carrier at its band's edge. Tunnelling or a crossing off the line can make a real activation energy far lower, and a repulsive centre's field adds to it. Marcus's is (released − λ)²/4λ, for the mean relaxation energy λ, where the two are within twofold. A capture is inverted if it releases more than the final charge's relaxation energy. Light's energies are vertical ones, between the level and that band's edge. They're given where they lie in the gap and both charges keep the carrier on the defect, and don't show that it glows. A width is at half height, for a Gaussian. It takes one vibration along the line for all those in the cell, and so is narrower than they would give wherever soft and stiff ones both take part. A cross-section is for direct capture by many phonons alone, into one final structure, and is the coefficient over √(3kT/m), with the density-of-states mass. It leaves out capture through excited or hydrogen-like states, other vibrations, Auger capture and light, so a real one can be far larger. The carrier is taken to be in its band, though many oxides trap holes by themselves. A host's atom between the sites, with an empty site beside it, has sometimes just swung aside by about 1 Å, with its bonds whole. A small v is a vacancy.", "notes_with_values_in_HSE06_unless_they_name_another_method": ["In this host HSE06 traps a hole with no defect, about 0.35 eV from its band's edge. So a defect binds one only by as much as its level is deeper than that.", "Some of these results are doubtful; see the notes after them."], "band_gap_eV": {"HSE06": 5.62, "DD-r²SCAN": 6.33, "HISS": 6.49, "r²SCAN": 4.47}, "level_above_valence_band_eV": {"HSE06": 1.37, "DD-r²SCAN": 1.55, "HISS": 1.88, "r²SCAN": 0.49}, "distance_between_the_minima_u½Å": {"HSE06": 6.17, "DD-r²SCAN": 6.13, "HISS": 6.12, "r²SCAN": 6.2}, "longest_move_of_an_atom_Å": {"HSE06": 1.03, "DD-r²SCAN": 1.02, "HISS": 1.03, "r²SCAN": 1.04}, "part_of_each_relaxation_energy_from_ions_beyond_the_cell_eV": 0.29, "states": [{"charge": 2, "net_spin_μB": 0, "structure_in_HSE06": "One O lies between the sites, with 2 O at 1.42 to 1.43 Å. A 4-fold site of O is empty, 2.83 Å from the O. A 3-fold site of O is empty, 1.72 Å from the O. A 7-fold site of Hf is empty, 1.04 Å from the O. Of the host's other atoms, these have drawn together: Zr–O from 3.23 to 2.68 Å.", "relaxation_is_a_rough_one_from_an_extended_curve_in": "r²SCAN", "relaxation_energy_eV": {"HSE06": 2.48, "DD-r²SCAN": 2.58, "HISS": 3.14, "r²SCAN": 1.68}, "phonon_energy_meV": {"HSE06": 82, "DD-r²SCAN": 82, "HISS": 91, "r²SCAN": 71}, "Huang_Rhys_factor": {"HSE06": 30.0, "DD-r²SCAN": 31.0, "HISS": 35.0, "r²SCAN": 23.0}}, {"charge": 1, "net_spin_μB": 1, "structure_in_HSE06": "One O lies between the sites, with 1 O at 1.31 Å and 1 Zr at 2.39 Å. A 4-fold site of O is empty, 3.51 Å from the O. A 3-fold site of O is empty, 1.09 Å from the O. A 7-fold site of Hf is empty, 1.64 Å from the O.", "relaxation_energy_eV": {"HSE06": 3.98, "DD-r²SCAN": 4.19, "HISS": 4.36, "r²SCAN": 3.66}, "phonon_energy_meV": {"HSE06": 34, "DD-r²SCAN": 34, "HISS": 35, "r²SCAN": 33}, "Huang_Rhys_factor": {"HSE06": 110.0, "DD-r²SCAN": 120.0, "HISS": 120.0, "r²SCAN": 110.0}}], "electron_capture": {"reaction": "v_Hf–v_O(+2) + e⁻ → v_Hf–v_O(+1)", "centre": "attractive", "energy_released_eV": {"HSE06": 4.25, "DD-r²SCAN": 4.78, "HISS": 4.61, "r²SCAN": 3.98}, "barrier_rests_on_an_extended_curve_in": "HSE06, DD-r²SCAN, HISS and r²SCAN", "barrier_on_the_curves_eV": {"HSE06": 0.0, "DD-r²SCAN": 0.01, "HISS": 0.02, "r²SCAN": 0.0}, "Marcus's_barrier_eV": {"HSE06": 0.08, "DD-r²SCAN": 0.14, "HISS": 0.05}, "emitted_light_eV": {"HSE06": 0.27, "DD-r²SCAN": 0.59, "HISS": 0.25, "r²SCAN": 0.32}, "no_cross_section": "No usable electron–phonon coupling was obtained."}, "hole_capture": {"reaction": "v_Hf–v_O(+1) + h⁺ → v_Hf–v_O(+2)", "centre": "repulsive", "energy_released_eV": {"HSE06": 1.37, "DD-r²SCAN": 1.55, "HISS": 1.88, "r²SCAN": 0.49}, "Marcus's_barrier_eV": {"HSE06": 0.27, "DD-r²SCAN": 0.25, "HISS": 0.23}, "absorbed_light_that_frees_the_carrier_eV": {"HSE06": 5.35, "DD-r²SCAN": 5.74, "HISS": 6.24, "r²SCAN": 4.15}, "doubts_on_the_cross_section": "The coupling was taken at a minimum beyond the stretch over which the curves follow one orbital, so it may be another orbital's.", "direct_multiphonon_cross_section_at_300_K_cm²": {"HSE06": "under 1e-24", "DD-r²SCAN": 2.1e-24, "HISS": "under 1e-24", "r²SCAN": "under 1e-24"}, "in_HSE06": {"coupling_eV_per_u½Å": 0.012, "coupling_taken_at": "v_Hf–v_O(+2)", "Sommerfeld_factor_at_300_K": 0.016}}, "agreement_between_methods": {"the_level_lies": {"in the gap's lower half": "HSE06, DD-r²SCAN, HISS and r²SCAN"}, "the_lower_barrier_on_the_curves_is": {"the electron's": "HSE06, DD-r²SCAN, HISS and r²SCAN"}, "the_electron's_capture_is": {"inverted": "HSE06, DD-r²SCAN, HISS and r²SCAN"}, "the_hole's_capture_is": {"not inverted": "HSE06, DD-r²SCAN, HISS and r²SCAN"}, "range_of_λ_among_the_hybrids_as_percent_of_its_mean": 15}, "atoms_in_HSE06": {"orbital_that_takes_the_carrier": "By Löwdin's projections at x = 0.44 and one k-point, which can make like atoms differ, it has 40% on O1 (mostly p), 27% on O2 (mostly p) and 15% on O3 (mostly p), and 2% on the half of the atoms that is furthest from the defect.", "bonds_and_near_distances_that_change_most_Å_from_+2_to_+1": ["O1–O2 1.419 → 2.955", "Zr1–O1 3.461 → 2.391", "O3–O2 2.296 → 3.065", "O2–O6 3.954 → 4.385", "O9–O2 4.259 → 4.638", "Zr5–O2 2.241 → 1.975", "O2–Zr4 2.181 → 1.926", "Zr3–O13 2.676 → 2.876", "Zr2–O11 2.954 → 3.118"], "columns": "atom | place at x = 0, in Å from the defect's middle | move to x = 1, in Å | moments at x = 0 and 1, in μB | Bader charges likewise", "nearest_atoms": ["O1 | 0.85 0.54 0.00 | -0.21 0.53 -0.86 | 0.00 0.57 | -0.08 -0.30", "O2 | 1.06 0.64 1.40 | -0.05 -0.07 0.63 | 0.00 0.00 | -0.72 -1.27", "O3 | 2.14 0.60 -0.63 | -0.23 0.13 -0.27 | 0.00 0.34 | -0.73 -0.51", "O4 | -1.07 3.32 -1.42 | 0.00 0.03 -0.01 | 0.00 0.00 | -1.41 -1.40", "O5 | -1.07 -1.45 3.38 | -0.01 0.02 0.02 | 0.00 0.00 | -1.41 -1.41", "Hf1 | -2.33 2.34 -0.08 | 0.02 0.01 0.00 | 0.00 0.00 | 2.76 2.75", "Zr1 | 0.23 2.37 -2.87 | 0.02 -0.05 0.01 | 0.00 0.01 | 2.71 2.72", "Hf2 | -2.21 -2.86 -0.23 | -0.01 0.00 -0.02 | 0.00 0.00 | 2.75 2.74", "O6 | 1.70 -1.92 -1.54 | -0.01 0.05 -0.01 | 0.00 0.01 | -1.33 -1.33", "O7 | -3.27 -1.59 1.07 | -0.01 -0.01 -0.01 | 0.00 0.00 | -1.39 -1.39", "O8 | -1.49 -3.63 1.61 | -0.02 0.03 -0.01 | 0.00 0.00 | -1.38 -1.39", "O9 | -1.25 -1.55 -1.43 | 0.01 0.00 -0.01 | 0.00 0.00 | -1.33 -1.33", "Zr2 | -2.53 -0.26 2.48 | -0.02 -0.01 -0.01 | 0.00 0.00 | 2.73 2.73", "O10 | 1.74 -1.93 1.25 | -0.04 0.01 -0.03 | 0.00 0.00 | -1.33 -1.34", "Zr3 | 0.37 -2.95 2.53 | -0.04 0.05 -0.05 | 0.00 0.00 | 2.74 2.74", "Zr4 | 0.11 2.35 2.37 | 0.03 -0.10 0.01 | 0.00 0.00 | 2.76 2.72", "Zr5 | 2.79 -0.47 2.31 | -0.09 0.05 0.04 | 0.00 0.00 | 2.75 2.73", "O11 | -0.51 1.22 4.05 | 0.04 0.05 0.16 | 0.00 0.00 | -1.38 -1.38", "O12 | 2.12 0.71 3.99 | 0.17 -0.13 0.34 | 0.00 0.00 | -1.38 -1.36", "O13 | 2.11 -4.33 4.03 | 0.06 -0.07 0.08 | 0.00 0.00 | -1.39 -1.39"]}, "curves_in_HSE06": {"columns": "x | Q in u½Å | the cell's energy in eV above its own minimum, of v_Hf–v_O(+2) | of v_Hf–v_O(+1). Brackets mark a point that the curve leaves out, as one charge's electrons are changing their state there or before it, and a dash one that wasn't obtained.", "points": ["-0.24 | -1.47 | 2.662 | –", "-0.19 | -1.16 | 1.448 | –", "-0.13 | -0.83 | 0.626 | –", "-0.10 | -0.60 | 0.296 | (4.160)", "0.00 | 0.00 | 0.000 | (3.691)", "0.11 | 0.69 | 0.218 | 2.950", "0.22 | 1.37 | 0.639 | 2.018", "0.33 | 2.06 | 1.064 | 1.394", "0.44 | 2.74 | 1.431 | 0.995", "0.56 | 3.43 | 1.723 | 0.703", "0.67 | 4.11 | 1.904 | 0.449", "0.78 | 4.80 | 2.018 | 0.215", "0.89 | 5.48 | 2.105 | 0.057", "1.00 | 6.17 | 2.197 | 0.000", "1.18 | 7.26 | 2.446 | 0.177", "1.32 | 8.13 | (2.887) | 0.657", "1.44 | 8.88 | – | 1.461", "1.55 | 9.57 | – | 2.665"]}, "host_crystal": {"primitive_cell_Å": ["0.0000 5.0511 0.0000", "-0.0077 0.0000 5.0781", "5.2654 0.0000 -0.0080"], "supercell_matrix": [[-2, 1, -1], [1, -2, -1], [-1, -2, 1]], "nearest_image_Å": 12.5, "means_over_directions_in_r²SCAN": {"optical_permittivity": 4.88, "static_permittivity": 23.6, "mean_longitudinal_optical_phonon_meV": 83}, "masses_of_one_band_and_valley_in_HSE06": {"electron": {"density_of_states": 1.8, "harmonic_mean": 1.8}, "hole": {"density_of_states": 2.5, "harmonic_mean": 1.7}}}, "notes_on_the_results": {"notes_with_values_in_HSE06_unless_they_name_another_method": ["At the other charge's structure v_Hf–v_O(+2) has a lower electronic state than the one whose values are given: by 0.86 eV in HSE06 (net spin 2 μB), 1.06 eV in DD-r²SCAN (net spin 2 μB) and 1.24 eV in HISS (net spin 2 μB).", "This v_Hf–v_O(+1) lies 0.06 eV above the lowest that was found at that charge, which lies on site 1 of O's 4 kinds (1 Hf and 2 Zr at a mean 2.11 Å in the crystal). The level between the two charges' lowest states, which needs a change of site, is at 1.30 eV from the valence band's edge.", "In HSE06, DD-r²SCAN, HISS and r²SCAN the carrier changes its orbital on the defect between the minima. The curves keep to one orbital, so barriers beyond that change are less sure.", "In HSE06, DD-r²SCAN, HISS and r²SCAN an atom moves by over 0.6 Å, so one straight vibration describes the change only roughly."]}, "run_times": ["HSE06 relaxation and search for lower electronic states in our DFT code, 4 runs (142 atoms): 27 to 185 s each on one H100.", "HSE06 in our DFT code: both charges' relaxations, the points of both curves, and the searches for lower electronic states (142 atoms): 447 s on one H100.", "HSE06 relaxation of the perfect supercell, and band edges in the primitive cell, in our DFT code (144 atoms): 24 s on one H200.", "HSE06 electron–phonon couplings with the band edges in our DFT code (142 atoms): 84 s on one H100.", "DD-r²SCAN in our DFT code: both charges' relaxations, the points of both curves, and the searches for lower electronic states (142 atoms): 417 s on one H100.", "DD-r²SCAN relaxation of the perfect supercell, and band edges in the primitive cell, in our DFT code (144 atoms): 24 s on one H200.", "HISS in our DFT code: both charges' relaxations, the points of both curves, and the searches for lower electronic states (142 atoms): 410 s on one H100.", "HISS relaxation of the perfect supercell, and band edges in the primitive cell, in our DFT code (144 atoms): 34 s on one H200.", "r²SCAN in our DFT code: both charges' relaxations, the points of both curves, and the searches for lower electronic states (142 atoms): 1,554 s on 32 vCPUs (Intel Xeon 6975P-C).", "r²SCAN relaxation of the perfect supercell, and band edges in the primitive cell, in our DFT code (144 atoms): 17 s on 32 vCPUs (AMD EPYC)."]}